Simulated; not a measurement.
{"formula": "Hf3GaCN", "space_group": "P-3m1", "property": "electric field gradients and quadrupole couplings", "method": {"name": "r²SCAN", "program": "dft", "known_error": "In our tests on 74 crystals, 83 quadrupole couplings of various elements lay typically 10% from the measured ones, and within 25% four times in five, though small ones can be far off."}, "notes": ["The gradients are for atoms at rest. Vzz is the tensor's principal value of largest size. A coupling is the size of eQVzz/h, for the isotope's tabulated quadrupole moment Q (Stone, IAEA, INDC(NDS)-0833, 2021). A site's number counts its element's sites in the structure's order.", "Spin–orbit coupling is left out, which can move the gradients at and beside Hf. In our tests it moved some heavy elements' by next to nothing, and Bi's in Bi₂Se₃ by over half."], "values": {"sites": {"Hf1": {"Vzz_1e21_V_per_m2": 1.16, "asymmetry": 0.0, "isotope": "177Hf", "quadrupole_coupling_size_MHz": 94.8, "highest_NQR_line_MHz": 20.3}, "Hf2": {"Vzz_1e21_V_per_m2": -1.21, "asymmetry": 0.0, "isotope": "177Hf", "quadrupole_coupling_size_MHz": 98.9, "highest_NQR_line_MHz": 21.2}, "Hf3": {"Vzz_1e21_V_per_m2": 5.08, "asymmetry": 0.0, "isotope": "177Hf", "quadrupole_coupling_size_MHz": 414, "highest_NQR_line_MHz": 88.6}, "Hf4": {"Vzz_1e21_V_per_m2": 11.9, "asymmetry": 0.0, "isotope": "177Hf", "quadrupole_coupling_size_MHz": 967, "highest_NQR_line_MHz": 207}, "Ga": {"Vzz_1e21_V_per_m2": -15.5, "asymmetry": 0.0, "Vzz_axis": "along c", "isotope": "69Ga", "quadrupole_coupling_size_MHz": 63.9, "highest_NQR_line_MHz": 32.0}, "C": {"Vzz_1e21_V_per_m2": 0.6, "asymmetry": 0.0}, "N": {"Vzz_1e21_V_per_m2": -0.58, "asymmetry": 0.0, "isotope": "14N", "quadrupole_coupling_size_MHz": 0.288, "highest_NQR_line_MHz": 0.216}}}, "structure": {"cell": {"a": 3.253, "c": 19.041}, "sites": [["Hf", "1a", 0, 0, 0], ["Hf", "1b", 0, 0, 0.5], ["Hf", "2d", "1/3", "2/3", 0.1339], ["Hf", "2d", "1/3", "2/3", 0.365], ["Ga", "2c", 0, 0, 0.2478], ["C", "2d", "1/3", "2/3", 0.573], ["N", "2d", "1/3", "2/3", 0.933]], "relaxed_in": "r²SCAN", "starting_structure": "a calculated one from the Open Quantum Materials Database"}, "ground_state": {"method": "r²SCAN", "program": "dft", "energy_above_hull_meV_per_atom": 66, "magnetic_order": "none"}, "notes_on_the_results": {"notes": ["By Löwdin's projections, Ga's p orbital along the axis of Vzz holds 1.05 electrons, and the two across it 0.64 each on average. These counts move charge from anions to cations, so they compare only between sites with like neighbours, and to about 0.03 electron. In our tests such counts followed large changes of a gradient, but not always those of about 10%.", "At Hf1, Hf2, Hf3, Hf4, C and N, a coarser mesh of k-points may change the gradient by up to a quarter, or by 0.04 × 10²¹ V/m² where it is small."]}, "run_times": {"this_property": ["r²SCAN single point with electric field gradients (12 atoms, 1,600 k-points): 24 s on 16 vCPUs (AMD EPYC).", "r²SCAN single point with electric field gradients (12 atoms, 576 k-points): 44 s on 4 vCPUs (AMD EPYC).", "r²SCAN single point (12 atoms, 576 k-points): 48 s on 4 vCPUs (AMD EPYC).", "Together these used 13 vCPU-minutes."]}}